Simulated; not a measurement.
{"formula": "Sr2In2Al", "space_group": "C2/m", "property": "relaxed structure and formation energy", "method": {"name": "r²SCAN", "program": "dft", "known_error": "On alloys and other crystals with few anions or none in our tests, it missed measured formation enthalpies by 0.05 eV per atom and volumes by 1.5% on average. Its competing phases and elements may have used any of our builds. Put on one zero, their energies agreed within 0.13 meV per atom in nine of ten, but about one magnetic run in fifty ended in another state."}, "notes": ["A learned potential took the relaxation's first steps, and DFT finished it. No distortion of lower symmetry was looked for, except any that an order of spins or orbitals brings, so the crystal may be unstable against one.", "The hull is built from a list of measured and predicted phases of these elements, in the same method. Most of those were relaxed by a learned potential and then loosely by DFT, which in a few left the potential's cell as it was.", "The states at the Fermi level are averaged over about 0.1 eV.", "A label such as Sr1 counts that element's sites, in the structure's order.", "The formation energy is relative to fcc Sr (ferromagnetic in r²SCAN, unlike the real metal; the moments lower that metal by about 8 meV per Sr atom), tetragonal In and fcc Al.", "Our list of phases has no other structure of this formula, so none was compared."], "structure": {"cell": {"a": 11.994, "b": 4.831, "c": 12.054, "beta": 117.94}, "sites": [["Sr", "4i", 0.0074, 0, 0.334], ["Sr", "4i", 0.1893, 0, 0.11], ["In", "4i", 0.3505, 0, 0.4453], ["In", "4i", 0.4833, 0, 0.1176], ["Al", "4i", 0.2846, 0, 0.6546]], "relaxed_in": "r²SCAN", "before_relaxation": {"source": "a calculated one from the Alexandria database", "space_group": "C2/m", "cell": {"a": 12.032, "b": 4.862, "c": 12.048, "beta": 117.81}, "sites": [["Sr", "4i", 0.0075, 0, 0.3341], ["Sr", "4i", 0.1891, 0, 0.11], ["In", "4i", 0.3501, 0, 0.4442], ["In", "4i", 0.4816, 0, 0.1182], ["Al", "4i", 0.2837, 0, 0.6549]]}}, "values": {"formation_energy_eV_per_atom": -0.493, "energy_above_hull_meV_per_atom": 9, "cohesive_energy_eV_per_atom": 2.89, "band_gap_eV": 0.0, "states_at_fermi_level_per_eV_per_atom": 0.42, "unenhanced_sommerfeld_coefficient_mJ_per_K2_per_mol_of_atoms": 0.99, "density_g_per_cm3": 4.65, "volume_Å3_per_atom": 30.85, "magnetic_order": "none", "dimensions_of_bonding": 3, "is_polar": false, "nearest_neighbours_Å": {"In–Al": 2.84, "Sr–In": 3.4}, "neighbours": {"Sr1": "7 In (2 at 3.40, 2 at 3.47 and 3 at 3.68 Å), 4 Al (2 at 3.43, 1 at 3.57 and 1 at 3.73 Å) and 4 Sr (1 at 4.09, 1 at 4.19 and 2 at 4.25 Å)", "Sr2": "6 In at 3.48 to 3.57 Å, 2 Al at 3.63 Å and 6 Sr at 4.05 to 4.31 Å", "In1": "3 Al (2 at 2.84 and 1 at 2.98 Å), 1 In at 3.19 Å and 6 Sr (2 at 3.40, 1 at 3.57 and 3 at 3.68 Å)", "In2": "1 Al at 2.85 Å, 1 In at 3.04 Å (Al–In–In 114°) and 7 Sr at 3.47 to 3.51 Å", "Al": "4 In (2 at 2.84, 1 at 2.85 and 1 at 2.98 Å) and 6 Sr at 3.43 to 3.73 Å"}, "lowest_mixture_of_other_formulas": [{"formula": "SrIn", "space_group": "Fdd2", "share_of_atoms": 0.4, "formation_energy_eV_per_atom": -0.564, "structure_is_from": "the Materials Project"}, {"formula": "SrAl2", "space_group": "Imma", "share_of_atoms": 0.3, "formation_energy_eV_per_atom": -0.3, "structure_is_from": "the Materials Project"}, {"formula": "SrIn2", "space_group": "P6_3/mmc", "share_of_atoms": 0.3, "formation_energy_eV_per_atom": -0.621, "structure_is_from": "the Materials Project"}], "energy_above_that_mixture_meV_per_atom": 9}, "notes_on_the_results": {"notes": ["The relaxed crystal is itself among the listed phases, one from Alexandria.", "No moments survive from a start with parallel spins."]}, "run_times": {"relaxation_and_ground_state": ["The learned potential PET-MAD, first guess at the structure, which DFT may not use (10 atoms): 10 s on 4 vCPUs (AMD EPYC).", "r²SCAN single point, 2 runs (10 atoms): 11 s (120 k-points, light settings) and 20 s (40 k-points, spin-polarised) on 4 vCPUs (AMD EPYC).", "r²SCAN single point, 2 runs (10 atoms): 10 s (300 k-points) and 10 s (120 k-points, spin-polarised, light settings) on 16 vCPUs (AMD EPYC).", "r²SCAN relaxation (10 atoms, 128 k-points, 5 steps): 14 s on 16 vCPUs (AMD EPYC).", "r²SCAN single point with band energies (10 atoms, 192 k-points, bands at 241 k-points): 19 s on 16 vCPUs (AMD EPYC).", "Together these used 17 vCPU-minutes."]}}